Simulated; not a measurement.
{"formula": "HfVSe4", "space_group": "C2/m", "property": "electric field gradients and quadrupole couplings", "method": {"name": "r²SCAN+rVV10", "program": "dft", "known_error": "In our tests on 74 crystals, none a known magnet or with a U, 83 quadrupole couplings lay typically 10% from the measured ones, but small ones can be far off, and in four salts with nearly degenerate d orbitals Fe's Mössbauer splittings were mostly 1.6 to 3 times too large."}, "notes": ["The gradients are for atoms at rest. Vzz is the tensor's principal value of largest size. A coupling is the size of eQVzz/h, for the isotope's tabulated quadrupole moment Q (Stone, IAEA, INDC(NDS)-0833, 2021). A site's number counts its element's sites in the structure's order.", "Spin–orbit coupling is left out, which can move the gradients at and beside Hf. In our tests it moved some heavy elements' by next to nothing, and Bi's in Bi₂Se₃ by over half.", "The gradients are those of the magnetic state, whose order, uneven filling of the orbitals or slight distortion can give a site a gradient or an asymmetry that the structure's symmetry forbids. Where it makes a site's atoms differ, the largest is given. An NQR line leaves out the hyperfine field of that order, which would split it.", "The remaining notes are on the crystal's structure and ground state.", "Without a U, r²SCAN+rVV10 can turn an insulating sulfide or selenide with moments into a metal, as r²SCAN did GaV₄S₈ in our tests, though most such metals had no gap in HSE06 either.", "r²SCAN+rVV10 can give a metal moments that are too large, or that the real one lacks, and can choose the wrong order."], "caution": "Some of these results are doubtful; see the notes after them.", "structure": {"cell": {"a": 12.796, "b": 3.582, "c": 6.217, "beta": 98.8}, "sites": [["Hf", "2a", 0, 0, 0], ["V", "2d", 0, 0.5, 0.5], ["Se", "4i", 0.1204, 0, 0.3857], ["Se", "4i", 0.3743, 0, 0.1366]], "relaxed_in": "r²SCAN+rVV10", "starting_structure": "a calculated one from the Alexandria database"}, "values": {"sites": {"Hf": {"Vzz_1e21_V_per_m2": -10.9, "asymmetry": 0.7, "isotope": "177Hf", "quadrupole_coupling_size_MHz": 889, "highest_NQR_line_MHz": 181}, "V": {"Vzz_1e21_V_per_m2": 2.7, "asymmetry": 0.9, "Vzz_axis": "along b", "isotope": "51V", "quadrupole_coupling_size_MHz": 3.39, "highest_NQR_line_MHz": 0.663}, "Se1": {"Vzz_1e21_V_per_m2": -6.59, "asymmetry": 0.45}, "Se2": {"Vzz_1e21_V_per_m2": 7.9, "asymmetry": 0.55}}}, "ground_state": {"method": "r²SCAN+rVV10", "program": "dft", "energy_above_hull_meV_per_atom": 61, "magnetic_order": "ferromagnetic", "kind_of_order_is_decided_in_this_method": false}, "notes_on_the_results": {"notes": ["By Löwdin's projections, V's d orbitals hold 3.68 electrons, and dxy + dx²−y² − (dxz + dyz)/2 − dz² is +0.14, with z along the axis of Vzz. These counts move charge from anions to cations, so they compare only between sites with like neighbours, and to about 0.03 electron. A positive imbalance makes Vzz more positive, but uneven p orbitals, which aren't counted, often outweigh it.", "At Hf, Se1 and Se2, a coarser mesh of k-points may change the gradient by up to a quarter, or by 0.04 × 10²¹ V/m² where it is small.", "Where the asymmetry is near 1, Vzz's sign and axis say little.", "The remaining notes are on the crystal's structure and ground state.", "The magnetic order is undecided, since the lowest states are too close to rank with confidence."]}, "run_times": {"this_property": ["r²SCAN+rVV10 single point with electric field gradients, 2 runs (6 atoms, spin-polarised): 1.7 min (1,440 k-points) and 2.8 min (3,000 k-points) on 16 vCPUs (Intel Xeon).", "r²SCAN+rVV10 single point (6 atoms, 640 k-points, spin-polarised): 45 s on 16 vCPUs (Intel Xeon).", "Together these used 84 vCPU-minutes."]}}